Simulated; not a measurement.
{"formula": "RbLi4Ag3F12", "space_group": "Im-3", "property": "magnetic ordering temperature, exchange couplings and magnons", "method": {"name": "r²SCAN linear response, with a classical Monte Carlo", "program": "The DFT code and UppASD 6.0.2"}, "notes": ["These values belong to the calculated collinear order, which may well not be the real one, and another order would have others.", "The spins are turned slightly, with all the electrons free to relax, and the energy is mapped on E = −Σ J e·e over pairs of unit vectors, so a positive J favours parallel spins.", "The Curie–Weiss temperature is much rougher than an ordering temperature, and can have the wrong sign where couplings compete.", "A coupling's neighbours are the number of such pairs that an atom of its first site has, on average.", "The remaining notes are on the crystal's structure and ground state.", "Without a U, r²SCAN can turn an insulating oxide or halide with moments into a metal.", "r²SCAN can give a metal moments that are too large, or that the real one lacks, and can choose the wrong order."], "caution": "Some of these results are doubtful; see the notes after them.", "values": {"curie_temperature_K": 2.6, "mean_field_temperature_K": 3.1, "curie_weiss_temperature_K": 3.1, "model_keeps_the_order": true, "magnon_bandwidth_meV": 3.2, "spin_wave_stiffness_meV_Å2": 13, "exchange_stiffness_pJ_per_m": 0.04, "mean_spins_with_what_they_induce_μB": {"Ag": 0.67}, "chief_couplings": [{"pair": "Ag–Ag", "distance_Å": 3.86, "neighbours": 4, "J_meV": 0.04}, {"pair": "Ag–Ag", "distance_Å": 5.46, "neighbours": 8, "J_meV": 0.07}, {"pair": "Ag–Ag", "distance_Å": 7.72, "neighbours": 2, "J_meV": 0.04}, {"pair": "Ag–Ag", "distance_Å": 7.72, "neighbours": 4, "J_meV": 0.0}]}, "structure": {"cell": {"a": 7.724}, "sites": [["Rb", "2a", 0, 0, 0], ["Li", "8c", 0.25, 0.25, 0.25], ["Ag", "6b", 0, 0.5, 0.5], ["F", "24g", 0, 0.1872, 0.3125]], "relaxed_in": "r²SCAN", "starting_structure": "a calculated one from the Alexandria database"}, "ground_state": {"method": "r²SCAN", "program": "dft", "energy_above_hull_meV_per_atom": 11, "magnetic_order": "ferromagnetic", "kind_of_order_is_decided_in_this_method": false}, "notes_on_the_results": {"notes": ["An oxide or a halide without a gap is often a false metal, whose couplings can be far from the real crystal's.", "In this calculation it is a metal. Divalent silver is like divalent copper, for which KCuF₃ came out over four times too warm, and it has hardly been tested here.", "All of one atom's couplings add up to: Ag +0.79 meV. The model fades them out between 12 and 24 Å, and each sum is of the faded ones, though the chief couplings are given whole.", "In the model this order is stable against every small turn, so no spiral, canting or other order lies lower.", "Moments this small change their size as they turn, which the model leaves out, so the temperatures may be wrong by a factor of two or more.", "The magnons are from linear spin-wave theory without anisotropy. The higher magnons would be broadened by the electrons' spin flips. The model holds these small moments at a fixed size, so its magnons may be far off.", "The response is on a k-mesh of 512 points, with a smearing of 0.1 eV.", "A metal's distant couplings converge slowly. In our test on 142 metals of up to 16 atoms, by the force theorem, a k-mesh 1.5 times as fine, with the couplings faded out by 36 Å, changed the mean-field temperature by a median 1%. It changed those stiffnesses and magnon speeds that we would give as values by a median 3%, and one in ten by over 14%, and it reversed the order's stability against small turns in 9 of the metals.", "The remaining notes are on the crystal's structure and ground state.", "The magnetic order is undecided, since the lowest states are too close to rank with confidence.", "The ground state's Fermi level lies less than 0.1 eV above a gap of about 0.9 eV, with 2 electrons between them for every 20 atoms, and less than 0.1 eV below a gap of about 0.9 eV, with 1 hole between them for every 20 atoms."]}, "run_times": {"this_property": ["r²SCAN single point (20 atoms, 4×4×4 k-mesh, spin-polarised, light settings): 10 s on 4 vCPUs (Intel Xeon).", "r²SCAN single point with exchange couplings (20 atoms, 8×8×8 k-mesh, spin-polarised): 14 min on 8 vCPUs (Intel Xeon).", "UppASD, classical Heisenberg Monte Carlo temperature scan with the model's ground state and spin waves (3 spins and 1,149 couplings per cell, supercells of some thousands of spins): 93 s on 2 vCPUs (AMD EPYC).", "Together these used 2.0 vCPU-hours."]}}